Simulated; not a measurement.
{"formula": "Pd14AuIn", "space_group": "Amm2", "property": "magnetic ground state among collinear orders", "method": {"name": "r²SCAN", "program": "dft", "known_error": "On metals with no moment on V to Ni or in an f shell in our tests, it told rightly whether a magnet has a net moment or is an antiferromagnet in 4 of 7, gave moments to 7 of 18 that have no magnetic order, and made weak magnets' moments several times too large. Its competing phases and elements may have used any of our builds. Put on one zero, their energies agreed within 0.13 meV per atom in nine of ten, but about one magnetic run in fifty ended in another state."}, "notes": ["The moments are spins alone, and a site's is that within a sphere whose radius is about 0.4 of its atom's shortest bond.", "A label such as Pd1 counts that element's sites, in the structure's order.", "The values with spin–orbit coupling rest on a further run, with no atom moved and the spins started along c. All the others leave it out."], "caution": "Some of these results are doubtful; see the notes after them.", "structure": {"cell": {"a": 9.151, "b": 5.598, "c": 9.608}, "sites": [["Pd", "2a", 0, 0, 0.0003], ["Pd", "2a", 0, 0, 0.5], ["Pd", "4c", 0.2473, 0, 0.167], ["Pd", "4c", 0.2485, 0, 0.6674], ["Pd", "4d", 0, 0.25, 0.2499], ["Pd", "4e", 0.5, 0.2491, 0.0852], ["Pd", "8f", 0.2475, 0.2493, 0.918], ["Au", "2b", 0.5, 0, 0.335], ["In", "2b", 0.5, 0, 0.8351]], "relaxed_in": "r²SCAN", "starting_structure": "a calculated one from the Alexandria database"}, "values": {"magnetic_order": "ferromagnetic", "kind_of_order_is_decided_in_this_method": false, "net_moment_μB_per_formula_unit": 3.55, "magnetisation_T": 0.17, "site_moments_μB": {"Pd1": 0.36, "Pd2": 0.32, "Pd3": 0.27, "Pd4": 0.25, "Pd5": 0.39, "Pd6": 0.14, "Pd7": 0.23}, "spin_polarisation_at_fermi_level_percent": -65, "with_spin_orbit": {"sizes_of_spin_moments_μB": {"Pd": {"from": 0.11, "to": 0.34}}, "net_spin_moment_μB_per_formula_unit": 2.82}, "without_it_on_the_same_k_points": {"sizes_of_spin_moments_μB": {"Pd": {"from": 0.13, "to": 0.37}}, "net_spin_moment_μB_per_formula_unit": 3.1}, "list_of_orders": [{"order": "parallel spins", "energy_meV_per_magnetic_atom": 0}, {"order": "spins opposed in all of the Pd4–Pd4 pairs at 4.60 Å", "energy_meV_per_magnetic_atom": 2.8}, {"order": "no moments", "energy_meV_per_magnetic_atom": 7.2}]}, "ground_state": {"method": "r²SCAN", "program": "dft", "energy_above_hull_meV_per_atom": 34}, "notes_on_the_results": {"notes": ["By their coarse meshes of k-points, the list's energies can be several meV off.", "The polarisation is averaged over about 0.1 eV, and is negative since it favours the minority spin.", "The magnetic order is undecided, since the lowest states are too close to rank with confidence. One of them has opposed spins and no net moment, and the values are for another. DFT often gives a metal weak moments that the real one lacks, so this one's may not be real.", "This is the lowest state found from 11 collinear starts. The list's distances and energies, per magnetic atom, are from rougher runs with fewer k-points, on the structure relaxed from parallel spins. With the full k-points, and relaxed only where that promised a gain, the best other state lies 2.5 meV per magnetic atom higher. The atoms that count as magnetic here are 6/7 of the Pd."]}}